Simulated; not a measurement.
{"formula": "InSnCl3", "space_group": "R-3", "property": "spin–orbit splittings at the band edges", "method": {"name": "r²SCAN with spin–orbit coupling", "program": "dft", "known_error": "In our tests on 11 semiconductors with no atom heavier than tellurium, r²SCAN's split-off energies were typically 5% under the measured ones (in Carrier and Wei, arXiv:cond-mat/0403409), while its gaps are usually too narrow, and its spin splittings have had only one test against measurement (Sakano et al., arXiv:1205.3005)."}, "notes": ["The bands, and so the gap, were made self-consistent with spin–orbit coupling, with no atom moved.", "The crystal has an inversion, which with time reversal keeps every level twofold, so no band's spins are split.", "Coordinates of k are in the reciprocal axes of the conventional cell.", "The remaining notes are on the crystal's structure and ground state.", "The gap of a halide in r²SCAN+rVV10 is typically 25 to 35% too narrow, by our tests."], "caution": "The crystal's structure or ground state is in some doubt; see the notes after the results.", "values": {"r²SCAN_gap_without_the_coupling_eV": 2.91, "r²SCAN_gap_with_the_coupling_eV": 2.88, "valence_top_at": "near k = (0.01, 0.29, 0.14)", "conduction_bottom_at": "near k = (0.08, 0.54, 0.51)", "valence_spin_splitting_meV": 0, "valence_spin_splitting_coefficient_α_eV_Å": 0, "conduction_spin_splitting_meV": 0, "conduction_spin_splitting_coefficient_α_eV_Å": 0}, "structure": {"cell": {"a": 8.148, "c": 15.81}, "sites": [["In", "6c", 0, 0, 0.1074], ["Sn", "6c", 0, 0, 0.3553], ["Cl", "18f", 0.001, 0.2497, 0.2528]], "relaxed_in": "r²SCAN+rVV10", "starting_structure": "a calculated one from the Materials Project"}, "ground_state": {"method": "r²SCAN+rVV10", "program": "dft", "energy_above_hull_meV_per_atom": 60, "magnetic_order": "none"}, "notes_on_the_results": {"notes": ["Without the coupling, neither edge is a threefold level that lies clear of the other bands, so no split-off energy is given.", "The remaining notes are on the crystal's structure and ground state.", "The crystal's relaxation moved far from the starting structure.", "The crystal's strongest bonds, judged by their lengths, formed layers before its relaxation, and now form a three-dimensional network.", "Another structure of this formula, one from the Materials Project in space group Fmm2, lies 13 meV per atom below the crystal."]}, "run_times": {"this_property": ["r²SCAN single point, 2 runs (10 atoms): 9 s (162 k-points) and 14 s (50 k-points) on 4 vCPUs.", "r²SCAN single point with band energies, 3 runs (10 atoms, 50 k-points): from 7 s (bands at 15 k-points) to 30 s (bands at 54 k-points) on 4 vCPUs, summing to 65 s.", "r²SCAN+SOC single point with band energies (10 atoms, 50 k-points, with a search for the band edges over many further k-points): 8 s on 16 vCPUs (AMD EPYC).", "Together these used 8.0 vCPU-minutes."]}}